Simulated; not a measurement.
{"formula": "ErZnTl", "space_group": "P6_3/mmc", "property": "surface energy and work function", "of": {"face": "(2 0 -2 3)", "termination": "half a plane of Er, with Zn at 0.13 Å beneath it as cut"}, "method": {"name": "r²SCAN on a slab", "program": "our DFT code", "known_error": "In our r²SCAN tests, work functions were 0.2 eV too low on average and up to 0.7 (37 faces of 16 crystals), and five elements' mean surface energies within 21% of measurement; compounds' are untested."}, "notes": ["The surface stress is rough: in our test on one face of a metal, it went from 0.8 to 1.9 N/m with the mesh and the thickness.", "The cut leaves half of one plane on each side, and a face that ends in a whole plane can have very different values.", "The cut breaks 15.0 Er–Zn (3.22 Å), 12.7 Er–Tl (3.22 Å), 6.9 Zn–Tl (2.66 Å) and 3.5 Er–Er (3.62 Å) bonds per nm², for the two new faces together.", "The slab is bare and stoichiometric. A learned potential (PET-OMat) chose its cut and starting positions, from which r²SCAN relaxed it, with its middle held. A reconstruction may have been missed, and no other thickness was tried.", "The values leave out spin–orbit coupling.", "The remaining notes are on the crystal's structure and ground state.", "A real form can lie above another if it is made at high pressure or temperature. DFT can also misrank two forms, as r²SCAN puts rutile above anatase, and hcp Co above bcc.", "Er is calculated as trivalent, with its 4f electrons held in the core, so their moment and levels are left out. Its PAW file is pslibrary's, regenerated with an added f projector that was set by agreement with VASP.", "The ground state's values with spin–orbit coupling are our DFT code's without it, plus the changes that VASP finds in r²SCAN, since our DFT code can't add it with our PAW files that hold 4f electrons in the core."], "caution": "Some of these results are doubtful; see the notes after them.", "structure": {"cell": {"a": 4.612, "c": 7.232}, "sites": [["Er", "2a", 0, 0, 0], ["Zn", "2c", "1/3", "2/3", 0.25], ["Tl", "2d", "1/3", "2/3", 0.75]], "relaxed_in": "r²SCAN", "starting_structure": "a calculated one from the Materials Project", "slab": {"atoms": 84, "thickness_A": 10.8, "surface_cell": {"a": 9.22, "b": 18.92, "gamma": 83.0}}}, "values": {"surface_energy_J_per_m2": 1.15, "work_function_eV": 3.67, "tensile_surface_stress_averaged_over_directions_N_per_m": 0.8, "outer_atoms_move_out_from_slab_middle_A": {"Er": -0.29}}, "ground_state": {"method": "r²SCAN", "program": "our DFT code", "energy_above_hull_meV_per_atom": 60, "magnetic_order_without_4f_moments": "none"}, "notes_on_the_results": {"notes": ["Relaxed in a learned potential, the crystal itself gains a little by distorting, which may have lowered this surface energy by up to 0.09 J/m².", "Another cut of this face gives 1.05 J/m², as the mean of its two sides.", "Another cut of this face gives 1.07 J/m², as the mean of its two sides.", "The remaining notes are on the crystal's structure and ground state.", "The crystal lies 60 meV per atom above another structure of this formula, one built by analogy with a form of ErZnGa, in space group P6_3mc."]}, "run_times": {"this_property": ["The learned potential PET-OMat, first guess at the structure, which DFT may not use (6 atoms): 11 s on 4 vCPUs (AMD EPYC).", "The learned potential PET-OMat, screening and relaxations of candidate slabs, 4 runs (at most 112 atoms): from 58 s (1 face) to 5.2 min (13 faces) on 16 vCPUs (AMD EPYC), summing to 8.8 min.", "Our DFT code, r²SCAN relaxation in a fixed cell, 7 runs (cell with vacuum): from 87 s (48 atoms, 20 k-points, 5 steps) to 5.6 min (84 atoms, 8 k-points, 12 steps) on 16 vCPUs (AMD EPYC), summing to 20 min.", "Our DFT code, r²SCAN single point, 12 runs: from 26 s (6 atoms, 1,470 k-points) to 3.2 min (60 atoms, 28 k-points, cell with vacuum) on 16 vCPUs (AMD EPYC), summing to 19 min.", "Together these used 13 vCPU-hours.", "These runs were for 7 cuts of its faces together."]}}